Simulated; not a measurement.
{"formula": "Ho4Ni10Ga21", "space_group": "C2/m", "property": "plasma frequency and Fermi velocity", "method": {"name": "r²SCAN", "program": "Our DFT code and BoltzTraP2 26.3.1", "known_error": "In our tests on 28 metals, its plasma frequencies missed the measured ones by 13% in the median and were mostly too high, most of all in the magnets Fe and FeSn, at 1.7 and 2.6 times the measured."}, "notes": ["BoltzTraP2 interpolated the bands from 6166 irreducible k-points. The sums over the Fermi surface are at 300 K, without spin–orbit coupling. The plasma frequency is Drude's, unscreened. All electrons are taken to have one mean free path λ, which isn't calculated. Correlations that make electrons heavier are left out.", "The remaining notes are on the crystal's structure and ground state.", "Ho is calculated as trivalent, with its 4f electrons held in the core, so their moment and levels are left out. Its PAW file is pslibrary's, regenerated with an added f projector that was set by agreement with VASP."], "structure": {"cell": {"a": 20.704, "b": 4.036, "c": 15.295, "beta": 124.9}, "sites": [["Ho", "4i", 0.2707, 0, 0.6767], ["Ho", "4i", 0.3804, 0, 0.1674], ["Ni", "4i", 0.0017, 0, 0.6849], ["Ni", "4i", 0.1528, 0, 0.3888], ["Ni", "4i", 0.2505, 0, 0.8854], ["Ni", "4i", 0.3679, 0, 0.3966], ["Ni", "4i", 0.4758, 0, 0.8942], ["Ga", "2a", 0, 0, 0], ["Ga", "4i", 0.0395, 0, 0.8678], ["Ga", "4i", 0.1019, 0, 0.4982], ["Ga", "4i", 0.1138, 0, 0.2039], ["Ga", "4i", 0.1262, 0, 0.6941], ["Ga", "4i", 0.2029, 0, 0.0033], ["Ga", "4i", 0.2529, 0, 0.2064], ["Ga", "4i", 0.2992, 0, 0.4972], ["Ga", "4i", 0.3831, 0, 0.9477], ["Ga", "4i", 0.4352, 0, 0.705], ["Ga", "4i", 0.4941, 0, 0.4095]], "relaxed_in": "r²SCAN", "starting_structure": "a calculated one from the Materials Project"}, "values": {"plasma_frequency_eV": 3.66, "rms_fermi_velocity_1e5_m_per_s": 5.26, "resistivity_times_mean_free_path_1e-16_ohm_m2": 20.5, "lowest_plasma_frequency_eV": 1.78, "highest_plasma_frequency_eV": 5.56, "resistivity_times_mean_free_path_along_best_axis_1e-16_ohm_m2": 9.32, "resistivity_times_mean_free_path_along_worst_axis_1e-16_ohm_m2": 70.1}, "ground_state": {"method": "r²SCAN", "program": "our DFT code", "energy_above_hull_meV_per_atom": 6, "magnetic_order_without_4f_moments": "none"}, "notes_on_the_results": {"notes": ["The plasma frequency is 5.56 eV along b, 2.47 at 4° from c and 1.78 at 4° from the normal to the bc plane, with a root mean square of 3.66. On their own k-mesh, these sums have 0.28 states per eV and atom at the Fermi level.", "The resistivity times λ is 9.32 × 10⁻¹⁶ Ω m² along b, 40.2 at 6° from c and 70.1 at 6° from the normal to the bc plane, with a harmonic mean of 20.5."]}, "run_times": {"this_property": ["Our DFT code, r²SCAN single point with band energies, 26 runs (35 atoms, 96 k-points): from 39 s (bands at 43 k-points) to 6.6 min (bands at 476 k-points) on 16 vCPUs, summing to 90 min.", "BoltzTraP2, band interpolation and Boltzmann transport, 5 runs (35 atoms, 15 bands): from 3 s (111 irreducible k-points) to 26 s (2,378 irreducible k-points) on 4 vCPUs (Intel Xeon), summing to 42 s.", "BoltzTraP2, band interpolation and Boltzmann transport (35 atoms, 15 bands, 6,166 irreducible k-points): 1.7 min on 32 vCPUs (Intel Xeon).", "Together these used 25 vCPU-hours."]}}